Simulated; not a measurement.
{"material": "amorphous La₀.₇Al₀.₃O₁.₅ on InSb", "family": "amorphous insulators on silicon, germanium and other cubic channels", "design": {"channel": "InSb", "host": "La", "guest": "Al", "share": 0.3, "nitrogen": 0}, "what": "one periodic stack of amorphous La₀.₇Al₀.₃O₁.₅ and InSb(001), with two interfaces", "formula": "Al21In48La49O117Sb40", "method": "A stack is periodic, with two abrupt interfaces on InSb(001), and has no native oxide, interlayer, hydrogen or fixed charge. Both of the channel's faces end in In. The insulator has just enough extra anions to take the electrons of the faces' cut bonds. The insulator was melted and quenched between the faces by the learned potential PET-MAD, with every mass set to 25 u, under restraints that keep the channel whole, its back bonds free of anions, the anions apart and the film unpolarised. Then r²SCAN relaxed it for up to about eight steps at one k-point, with the channel's inner planes held, and lined up the two sides by the potentials at their atoms. The insulator's edges are medians over 6 cells of the glass alone, which PET-MAD quenched and r²SCAN relaxed. They are from PBE0 with 1/ε∞ of exact exchange, in one snapshot of PET-MAD's zero-point and 300 K vibrations. The channel's edges are HSE06's at r²SCAN's lattice, with the valence edge raised as spin–orbit coupling raises r²SCAN's. The code is our DFT code, but for the channel's lattice and spin–orbit shift and the glass's ε∞, which are VASP's.", "check_against_measurements": {"summary": "This method failed its check, against internal photoemission from one group on 12 channels and photoemission from seven groups on silicon. Between channels, a change in the insulator's conduction edge over the channel's valence edge was 0.68 eV off (root mean square), where 0.5 was allowed and predicting no change gives 0.70. A change of insulator was 0.69 eV off for electrons, against 0.64, and 0.87 for holes, against 0.92. Without silica, both were about twice as far off as predicting no change. Against internal photoemission, the conduction edges of insulators other than silica lay 0.5 eV too low on silicon, on average, and 0.5 eV too high on germanium. Barriers for holes were 0.7 eV too high on average, and Al₂O₃'s and HfO₂'s on silicon 0.9 to 2.3 eV too high. Nine of the alloy channels weren't compared, SiGe among them. The channel's gap, which the barrier for electrons subtracts, is unchecked, as are the density, the permittivity and the bonds.", "properties": {}}, "caveats": ["The potential feels no long-range field, and it sets where the ions near the interface end up, and so the interface's dipole. Melting eight pairs again in r²SCAN moved their mean barriers by up to 0.7 eV, and the standard errors leave that out.", "A stack has a gap if r²SCAN gives it over 0.3 eV at its one k-point. The others are averaged in, and the mean is unsound if they are the majority.", "By our own rule, a cell is partly crystallised if its cations' strongest Bragg peak is over half a perfect crystal's. Glassy ones have 0.15 to 0.4 of it, and some lie between.", "The hybrid's gaps of these glasses can miss those of real films by about 2 eV either way. Silica's is 9.9 eV against a measured 8.9 (Afanas'ev and Stesmans, 2000)."], "caution": "Some of these results are doubtful; see the notes after them.", "this_stack": {"electron_barrier_ev": 3.385, "hole_barrier_ev": 2.104, "r2scan_gap_at_one_k_point_ev": 1.094}, "mean_of_all_stacks": {"electron_barrier_ev": 3.241, "hole_barrier_ev": 2.249, "percent_with_a_gap": 100.0}, "partly_crystallised": false, "strongest_bragg_peak_of_the_cations": 0.121, "mean_atom_of_the_channel_faces": {"bonds_to_insulator_anions": 2.312, "bonds_to_insulator_cations": 0.125, "bonds_along_the_face": 0.0, "share_with_under_four_bonds": 0.0}, "largest_force_left_ev_angstrom": 0.055, "quench_ps": 13.8, "structure_from_learned_potential": {"lattice_angstrom": [[13.113, 0.0, 0.0], [0.0, 13.113, 0.0], [0.0, 0.0, 35.355]], "sites_fractional": [["In", 0.9833, 0.9563, 0.4744], ["In", 0.2733, 0.2561, 0.4518], ["In", 0.9906, 0.4929, 0.4598], ["In", 0.2276, 0.7734, 0.4694], ["In", 0.4739, 0.9625, 0.4918], ["In", 0.7944, 0.2728, 0.4538], ["In", 0.4651, 0.4698, 0.4386], ["In", 0.7704, 0.7915, 0.462], ["Sb", 0.12, 0.3711, 0.4159], ["Sb", 0.389, 0.1009, 0.4208], ["Sb", 0.115, 0.8817, 0.4165], ["Sb", 0.3512, 0.6404, 0.4162], ["Sb", 0.6316, 0.3645, 0.407], ["Sb", 0.8927, 0.1099, 0.4215], ["Sb", 0.6067, 0.8924, 0.4259], ["Sb", 0.8743, 0.6369, 0.4186], ["In", 0.9979, 0.2453, 0.3703], ["In", 0.2537, 0.0063, 0.3708], ["In", 0.9997, 0.7489, 0.3696], ["In", 0.2436, 0.4972, 0.3699], ["In", 0.4886, 0.2347, 0.3695], ["In", 0.7476, 0.0034, 0.3736], ["In", 0.4991, 0.7541, 0.3725], ["In", 0.7546, 0.5073, 0.3693], ["Sb", 0.125, 0.125, 0.3245], ["Sb", 0.375, 0.375, 0.3245], ["Sb", 0.125, 0.625, 0.3245], ["Sb", 0.375, 0.875, 0.3245], ["Sb", 0.625, 0.125, 0.3245], ["Sb", 0.875, 0.375, 0.3245], ["Sb", 0.625, 0.625, 0.3245], ["Sb", 0.875, 0.875, 0.3245], ["In", 0.0, 0.0, 0.2782], ["In", 0.25, 0.25, 0.2782], ["In", 0.0, 0.5, 0.2782], ["In", 0.25, 0.75, 0.2782], ["In", 0.5, 0.0, 0.2782], ["In", 0.75, 0.25, 0.2782], ["In", 0.5, 0.5, 0.2782], ["In", 0.75, 0.75, 0.2782], ["Sb", 0.125, 0.375, 0.2318], ["Sb", 0.375, 0.125, 0.2318], ["Sb", 0.125, 0.875, 0.2318], ["Sb", 0.375, 0.625, 0.2318], ["Sb", 0.625, 0.375, 0.2318], ["Sb", 0.875, 0.125, 0.2318], ["Sb", 0.625, 0.875, 0.2318], ["Sb", 0.875, 0.625, 0.2318], ["In", 0.0, 0.25, 0.1854], ["In", 0.25, 0.0, 0.1854], ["In", 0.0, 0.75, 0.1854], ["In", 0.25, 0.5, 0.1854], ["In", 0.5, 0.25, 0.1854], ["In", 0.75, 0.0, 0.1854], ["In", 0.5, 0.75, 0.1854], ["In", 0.75, 0.5, 0.1854], ["Sb", 0.125, 0.125, 0.1391], ["Sb", 0.375, 0.375, 0.1391], ["Sb", 0.125, 0.625, 0.1391], ["Sb", 0.375, 0.875, 0.1391], ["Sb", 0.625, 0.125, 0.1391], ["Sb", 0.875, 0.375, 0.1391], ["Sb", 0.625, 0.625, 0.1391], ["Sb", 0.875, 0.875, 0.1391], ["In", 0.0032, 0.9984, 0.0919], ["In", 0.2585, 0.2404, 0.094], ["In", 0.0014, 0.5032, 0.0934], ["In", 0.253, 0.7455, 0.0933], ["In", 0.5123, 0.9925, 0.0931], ["In", 0.7481, 0.2479, 0.092], ["In", 0.5065, 0.4973, 0.0916], ["In", 0.738, 0.7597, 0.0936], ["Sb", 0.1484, 0.3837, 0.0504], ["Sb", 0.4047, 0.1358, 0.0478], ["Sb", 0.1407, 0.8761, 0.0434], ["Sb", 0.3934, 0.6402, 0.0447], ["Sb", 0.6301, 0.3716, 0.0422], ["Sb", 0.8719, 0.118, 0.0444], ["Sb", 0.6528, 0.9014, 0.0419], ["Sb", 0.8646, 0.6274, 0.051], ["In", 0.9892, 0.2769, 0.0134], ["In", 0.3135, 0.9798, 0.0051], ["In", 0.965, 0.7756, 0.0088], ["In", 0.3077, 0.4776, 0.0041], ["In", 0.5281, 0.2543, 0.9847], ["In", 0.8033, 0.0114, 0.9771], ["In", 0.5063, 0.7919, 0.002], ["In", 0.7817, 0.4773, 0.0007], ["La", 0.1223, 0.4134, 0.6277], ["O", 0.2705, 0.3524, 0.8381], ["O", 0.8392, 0.3719, 0.8995], ["O", 0.391, 0.7986, 0.5971], ["La", 0.0502, 0.8614, 0.7905], ["La", 0.3288, 0.0045, 0.7868], ["Al", 0.5522, 0.5446, 0.6602], ["O", 0.869, 0.1138, 0.935], ["O", 0.392, 0.5881, 0.7546], ["O", 0.6328, 0.4884, 0.6236], ["O", 0.5937, 0.839, 0.836], ["O", 0.3602, 0.3817, 0.4673], ["Al", 0.5667, 0.7155, 0.8538], ["O", 0.7084, 0.9266, 0.6291], ["O", 0.2483, 0.5924, 0.845], ["La", 0.4555, 0.8784, 0.7022], ["O", 0.5927, 0.3521, 0.9368], ["La", 0.8198, 0.9607, 0.681], ["La", 0.9005, 0.4078, 0.5492], ["La", 0.5688, 0.3421, 0.7199], ["La", 0.6644, 0.9093, 0.7748], ["O", 0.1347, 0.9338, 0.7341], ["O", 0.4459, 0.2259, 0.832], ["La", 0.318, 0.9685, 0.6156], ["O", 0.013, 0.9154, 0.6677], ["Al", 0.7136, 0.3946, 0.8105], ["La", 0.1303, 0.1467, 0.5513], ["O", 0.612, 0.3735, 0.8425], ["O", 0.8639, 0.4052, 0.4769], ["O", 0.6713, 0.1184, 0.8885], ["O", 0.0376, 0.5171, 0.5143], ["La", 0.5581, 0.0282, 0.9376], ["La", 0.5739, 0.807, 0.6056], ["La", 0.819, 0.0064, 0.8752], ["O", 0.8847, 0.6461, 0.8955], ["O", 0.9953, 0.4975, 0.593], ["O", 0.4289, 0.0398, 0.7317], ["La", 0.1763, 0.2573, 0.8001], ["O", 0.7025, 0.2909, 0.4993], ["La", 0.6889, 0.4872, 0.8933], ["O", 0.7929, 0.8464, 0.7304], ["O", 0.1653, 0.8454, 0.9335], ["Al", 0.3613, 0.8143, 0.5466], ["Al", 0.3656, 0.1724, 0.5356], ["O", 0.7169, 0.3475, 0.6733], ["O", 0.4506, 0.457, 0.6681], ["O", 0.7423, 0.7818, 0.5708], ["O", 0.7569, 0.6465, 0.7625], ["Al", 0.4889, 0.923, 0.8432], ["O", 0.2522, 0.1455, 0.7611], ["O", 0.0315, 0.2092, 0.8513], ["O", 0.9367, 0.0319, 0.7279], ["La", 0.2222, 0.4579, 0.89], ["O", 0.0773, 0.1913, 0.9735], ["O", 0.0676, 0.9836, 0.5241], ["O", 0.3567, 0.6749, 0.5395], ["La", 0.5727, 0.6242, 0.7584], ["O", 0.1642, 0.415, 0.7553], ["O", 0.9383, 0.4629, 0.7568], ["La", 0.0693, 0.5839, 0.7578], ["O", 0.4012, 0.3741, 0.8918], ["O", 0.4999, 0.8566, 0.5392], ["La", 0.2598, 0.2273, 0.9722], ["Al", 0.1242, 0.8737, 0.5459], ["O", 0.5105, 0.666, 0.6447], ["O", 0.6655, 0.4339, 0.7666], ["O", 0.5164, 0.1854, 0.6887], ["O", 0.5108, 0.5231, 0.4931], ["O", 0.8373, 0.8388, 0.878], ["O", 0.2096, 0.0904, 0.8403], ["O", 0.9167, 0.0076, 0.6079], ["La", 0.393, 0.3326, 0.6216], ["La", 0.3454, 0.6337, 0.608], ["O", 0.8009, 0.5646, 0.5407], ["Al", 0.2197, 0.8391, 0.7161], ["La", 0.9535, 0.5196, 0.9299], ["O", 0.2134, 0.5004, 0.9576], ["O", 0.0208, 0.5612, 0.8246], ["O", 0.7836, 0.3209, 0.5946], ["La", 0.3559, 0.4373, 0.5302], ["O", 0.0448, 0.0351, 0.8971], ["La", 0.7963, 0.4975, 0.7214], ["O", 0.4257, 0.2851, 0.5526], ["La", 0.6142, 0.0886, 0.6377], ["O", 0.4702, 0.1034, 0.5169], ["O", 0.9304, 0.3032, 0.6619], ["O", 0.1046, 0.2302, 0.6136], ["O", 0.2995, 0.1084, 0.5704], ["O", 0.048, 0.4113, 0.8889], ["O", 0.4294, 0.1755, 0.9448], ["O", 0.8457, 0.269, 0.7301], ["O", 0.9745, 0.2427, 0.5514], ["La", 0.503, 0.696, 0.4992], ["O", 0.1582, 0.7074, 0.7955], ["O", 0.5971, 0.638, 0.5613], ["La", 0.3044, 0.4691, 0.718], ["La", 0.3463, 0.1882, 0.8811], ["La", 0.0022, 0.7905, 0.9063], ["O", 0.3543, 0.7049, 0.9441], ["O", 0.6332, 0.0025, 0.7147], ["La", 0.0534, 0.6735, 0.664], ["Al", 0.8456, 0.7273, 0.7392], ["O", 0.5125, 0.0098, 0.8062], ["O", 0.15, 0.7231, 0.7121], ["La", 0.0563, 0.6355, 0.5593], ["O", 0.9953, 0.0118, 0.8205], ["Al", 0.6823, 0.3586, 0.6243], ["O", 0.4032, 0.3433, 0.7437], ["O", 0.2423, 0.0529, 0.9597], ["La", 0.3326, 0.8608, 0.9077], ["La", 0.7435, 0.7477, 0.9285], ["O", 0.1244, 0.7651, 0.5153], ["La", 0.8778, 0.1448, 0.7772], ["O", 0.6479, 0.1471, 0.9731], ["La", 0.742, 0.2418, 0.9282], ["O", 0.4569, 0.9911, 0.8854], ["La", 0.6898, 0.4749, 0.4957], ["O", 0.2072, 0.266, 0.9148], ["Al", 0.4769, 0.6677, 0.9284], ["O", 0.6771, 0.6652, 0.8755], ["La", 0.072, 0.0101, 0.9581], ["La", 0.7935, 0.947, 0.5672], ["O", 0.6858, 0.6928, 0.4969], ["O", 0.01, 0.2628, 0.7786], ["O", 0.7694, 0.5551, 0.9498], ["La", 0.6097, 0.2326, 0.5478], ["Al", 0.1594, 0.1363, 0.6424], ["O", 0.0363, 0.7632, 0.8464], ["O", 0.6242, 0.4185, 0.55], ["O", 0.7523, 0.0396, 0.8131], ["Al", 0.0297, 0.9407, 0.6189], ["La", 0.3368, 0.703, 0.8016], ["O", 0.318, 0.8445, 0.7513], ["Al", 0.1186, 0.6472, 0.8441], ["La", 0.9092, 0.1942, 0.6094], ["Al", 0.4719, 0.4133, 0.9307], ["O", 0.2927, 0.1312, 0.648], ["La", 0.9441, 0.3885, 0.8282], ["O", 0.423, 0.9072, 0.9703], ["La", 0.328, 0.1909, 0.7074], ["La", 0.4359, 0.3987, 0.8253], ["O", 0.5791, 0.2729, 0.6151], ["O", 0.1319, 0.0265, 0.6131], ["O", 0.7907, 0.4921, 0.8319], ["O", 0.2884, 0.8718, 0.6748], ["Al", 0.0766, 0.0796, 0.8513], ["O", 0.7898, 0.2831, 0.8128], ["O", 0.9017, 0.6508, 0.7036], ["O", 0.4749, 0.7469, 0.8881], ["O", 0.5759, 0.7215, 0.9565], ["O", 0.5146, 0.6297, 0.8216], ["O", 0.8533, 0.8906, 0.497], ["O", 0.3647, 0.8686, 0.8355], ["O", 0.0504, 0.8369, 0.5869], ["O", 0.2607, 0.4185, 0.5872], ["O", 0.6228, 0.5382, 0.7019], ["La", 0.6145, 0.1685, 0.825], ["O", 0.2528, 0.8907, 0.5568], ["Al", 0.0531, 0.0065, 0.7047], ["O", 0.714, 0.9339, 0.9371], ["O", 0.9396, 0.7369, 0.7749], ["O", 0.9199, 0.8903, 0.9698], ["Al", 0.5499, 0.1023, 0.7271], ["La", 0.0173, 0.2507, 0.913], ["O", 0.3598, 0.8399, 0.4922], ["Al", 0.7231, 0.6718, 0.5451], ["O", 0.4928, 0.9525, 0.6398], ["O", 0.4041, 0.378, 0.9739], ["O", 0.5999, 0.1906, 0.7591], ["O", 0.0073, 0.6791, 0.9646], ["La", 0.8559, 0.6647, 0.8317], ["La", 0.0249, 0.3336, 0.7199], ["O", 0.6909, 0.0882, 0.575], ["O", 0.2604, 0.3437, 0.6705], ["O", 0.0867, 0.5121, 0.6855], ["La", 0.1872, 0.6744, 0.9599], ["Al", 0.8148, 0.2578, 0.6832], ["O", 0.1653, 0.6251, 0.6131], ["O", 0.2573, 0.218, 0.509], ["O", 0.7833, 0.1393, 0.6623], ["O", 0.4463, 0.4958, 0.5849], ["O", 0.5502, 0.7958, 0.748], ["O", 0.1141, 0.6336, 0.8984], ["O", 0.1044, 0.1216, 0.6871], ["Al", 0.5768, 0.5139, 0.5788], ["O", 0.907, 0.3828, 0.9806], ["O", 0.5054, 0.5398, 0.9208]]}, "structure_after_r2scan": {"lattice_angstrom": [[13.113, 0.0, 0.0], [0.0, 13.113, 0.0], [0.0, 0.0, 35.355]], "sites_fractional": [["In", 0.9807, 0.9519, 0.474], ["In", 0.2693, 0.2519, 0.4521], ["In", 0.9876, 0.4898, 0.4612], ["In", 0.2275, 0.768, 0.4693], ["In", 0.4694, 0.9585, 0.492], ["In", 0.7909, 0.2717, 0.4538], ["In", 0.4608, 0.4664, 0.4395], ["In", 0.7685, 0.7834, 0.4615], ["Sb", 0.1172, 0.3685, 0.4162], ["Sb", 0.3884, 0.1006, 0.4203], ["Sb", 0.116, 0.8806, 0.4166], ["Sb", 0.3499, 0.6375, 0.4151], ["Sb", 0.6291, 0.3656, 0.4068], ["Sb", 0.89, 0.1092, 0.4216], ["Sb", 0.6082, 0.889, 0.4257], ["Sb", 0.8774, 0.635, 0.418], ["In", 0.9957, 0.2431, 0.3703], ["In", 0.2523, 0.0048, 0.371], ["In", 0.0012, 0.75, 0.3696], ["In", 0.2409, 0.4943, 0.37], ["In", 0.4886, 0.235, 0.3695], ["In", 0.7453, 0.0012, 0.3742], ["In", 0.4999, 0.7539, 0.3733], ["In", 0.7542, 0.5076, 0.3698], ["Sb", 0.125, 0.125, 0.3245], ["Sb", 0.375, 0.375, 0.3245], ["Sb", 0.125, 0.625, 0.3245], ["Sb", 0.375, 0.875, 0.3245], ["Sb", 0.625, 0.125, 0.3245], ["Sb", 0.875, 0.375, 0.3245], ["Sb", 0.625, 0.625, 0.3245], ["Sb", 0.875, 0.875, 0.3245], ["In", 0.0, 0.0, 0.2782], ["In", 0.25, 0.25, 0.2782], ["In", 0.0, 0.5, 0.2782], ["In", 0.25, 0.75, 0.2782], ["In", 0.5, 0.0, 0.2782], ["In", 0.75, 0.25, 0.2782], ["In", 0.5, 0.5, 0.2782], ["In", 0.75, 0.75, 0.2782], ["Sb", 0.125, 0.375, 0.2318], ["Sb", 0.375, 0.125, 0.2318], ["Sb", 0.125, 0.875, 0.2318], ["Sb", 0.375, 0.625, 0.2318], ["Sb", 0.625, 0.375, 0.2318], ["Sb", 0.875, 0.125, 0.2318], ["Sb", 0.625, 0.875, 0.2318], ["Sb", 0.875, 0.625, 0.2318], ["In", 0.0, 0.25, 0.1854], ["In", 0.25, 0.0, 0.1854], ["In", 0.0, 0.75, 0.1854], ["In", 0.25, 0.5, 0.1854], ["In", 0.5, 0.25, 0.1854], ["In", 0.75, 0.0, 0.1854], ["In", 0.5, 0.75, 0.1854], ["In", 0.75, 0.5, 0.1854], ["Sb", 0.125, 0.125, 0.1391], ["Sb", 0.375, 0.375, 0.1391], ["Sb", 0.125, 0.625, 0.1391], ["Sb", 0.375, 0.875, 0.1391], ["Sb", 0.625, 0.125, 0.1391], ["Sb", 0.875, 0.375, 0.1391], ["Sb", 0.625, 0.625, 0.1391], ["Sb", 0.875, 0.875, 0.1391], ["In", 0.0058, 0.9971, 0.0914], ["In", 0.2578, 0.2409, 0.0939], ["In", 0.003, 0.5021, 0.0934], ["In", 0.2547, 0.7431, 0.0929], ["In", 0.5123, 0.9914, 0.0929], ["In", 0.7479, 0.2474, 0.0919], ["In", 0.5076, 0.4962, 0.0916], ["In", 0.7404, 0.7563, 0.0933], ["Sb", 0.1438, 0.3804, 0.0497], ["Sb", 0.4026, 0.1335, 0.0483], ["Sb", 0.1406, 0.8728, 0.0441], ["Sb", 0.3914, 0.6327, 0.0448], ["Sb", 0.6269, 0.3669, 0.0425], ["Sb", 0.8683, 0.1139, 0.0458], ["Sb", 0.6493, 0.895, 0.0425], ["Sb", 0.8647, 0.6229, 0.0506], ["In", 0.9855, 0.2703, 0.0136], ["In", 0.3122, 0.9774, 0.0046], ["In", 0.9654, 0.7739, 0.0089], ["In", 0.3029, 0.473, 0.0031], ["In", 0.5265, 0.2438, 0.9849], ["In", 0.799, 0.0119, 0.977], ["In", 0.5006, 0.7855, 0.0013], ["In", 0.7788, 0.4715, 0.0007], ["La", 0.1159, 0.4025, 0.6276], ["O", 0.2668, 0.3412, 0.8384], ["O", 0.8361, 0.3657, 0.8995], ["O", 0.3866, 0.7941, 0.5964], ["La", 0.0426, 0.8555, 0.7891], ["La", 0.3224, 0.9973, 0.7875], ["Al", 0.5462, 0.5381, 0.6604], ["O", 0.869, 0.1112, 0.9358], ["O", 0.3821, 0.5809, 0.7536], ["O", 0.626, 0.483, 0.6236], ["O", 0.5822, 0.8184, 0.833], ["O", 0.3536, 0.3791, 0.4663], ["Al", 0.5548, 0.6976, 0.8529], ["O", 0.7025, 0.9227, 0.6278], ["O", 0.2396, 0.5863, 0.8447], ["La", 0.4466, 0.8725, 0.7025], ["O", 0.5874, 0.3431, 0.9384], ["La", 0.8101, 0.9526, 0.6814], ["La", 0.8968, 0.4085, 0.551], ["La", 0.5617, 0.3352, 0.7195], ["La", 0.6561, 0.8973, 0.7739], ["O", 0.1232, 0.9237, 0.7321], ["O", 0.4389, 0.2136, 0.8303], ["La", 0.3121, 0.9621, 0.6161], ["O", 0.9994, 0.912, 0.6659], ["Al", 0.7032, 0.3863, 0.8113], ["La", 0.1259, 0.1445, 0.5522], ["O", 0.6031, 0.3656, 0.8437], ["O", 0.8609, 0.4027, 0.4767], ["O", 0.6695, 0.1104, 0.8884], ["O", 0.0375, 0.5136, 0.5149], ["La", 0.5571, 0.0202, 0.9366], ["La", 0.5697, 0.803, 0.6063], ["La", 0.8214, 0.0009, 0.8733], ["O", 0.8764, 0.6414, 0.8957], ["O", 0.9902, 0.5005, 0.5944], ["O", 0.4227, 0.0344, 0.7326], ["La", 0.167, 0.2453, 0.8014], ["O", 0.6998, 0.2871, 0.4991], ["La", 0.6812, 0.4796, 0.8936], ["O", 0.7824, 0.8343, 0.7286], ["O", 0.1622, 0.8389, 0.9336], ["Al", 0.3568, 0.8108, 0.5464], ["Al", 0.3613, 0.168, 0.5357], ["O", 0.7121, 0.3428, 0.6732], ["O", 0.4442, 0.45, 0.668], ["O", 0.7348, 0.779, 0.5697], ["O", 0.7481, 0.64, 0.7639], ["Al", 0.4839, 0.9083, 0.842], ["O", 0.2411, 0.1357, 0.7613], ["O", 0.0238, 0.1937, 0.8543], ["O", 0.9263, 0.0235, 0.7279], ["La", 0.2189, 0.4518, 0.8886], ["O", 0.0745, 0.1848, 0.9748], ["O", 0.065, 0.9814, 0.5228], ["O", 0.3495, 0.6721, 0.5384], ["La", 0.5639, 0.6137, 0.7584], ["O", 0.1578, 0.4022, 0.7562], ["O", 0.9313, 0.4545, 0.7583], ["La", 0.0597, 0.5769, 0.7581], ["O", 0.3966, 0.3666, 0.8923], ["O", 0.4948, 0.854, 0.539], ["La", 0.2573, 0.2229, 0.9719], ["Al", 0.1206, 0.8711, 0.5445], ["O", 0.5049, 0.6594, 0.6446], ["O", 0.6527, 0.4256, 0.7678], ["O", 0.5085, 0.1786, 0.6886], ["O", 0.506, 0.5192, 0.4929], ["O", 0.8276, 0.8328, 0.8761], ["O", 0.2011, 0.0765, 0.8413], ["O", 0.9141, 0.0045, 0.6031], ["La", 0.3878, 0.3247, 0.6216], ["La", 0.3424, 0.6302, 0.6089], ["O", 0.7959, 0.5621, 0.5402], ["Al", 0.2108, 0.8298, 0.7153], ["La", 0.9486, 0.5163, 0.9289], ["O", 0.212, 0.494, 0.9564], ["O", 0.0108, 0.5566, 0.8255], ["O", 0.779, 0.3193, 0.5946], ["La", 0.3484, 0.4313, 0.5309], ["O", 0.0294, 0.0051, 0.8946], ["La", 0.7893, 0.4855, 0.7228], ["O", 0.4222, 0.2808, 0.5518], ["La", 0.6086, 0.0836, 0.6376], ["O", 0.4655, 0.0995, 0.5165], ["O", 0.9253, 0.2968, 0.6618], ["O", 0.0987, 0.2211, 0.6145], ["O", 0.2965, 0.109, 0.5719], ["O", 0.0441, 0.4061, 0.8883], ["O", 0.4287, 0.1673, 0.9448], ["O", 0.8383, 0.2671, 0.73], ["O", 0.9735, 0.2456, 0.5522], ["La", 0.4979, 0.692, 0.5], ["O", 0.1496, 0.6995, 0.7954], ["O", 0.5921, 0.6325, 0.5607], ["La", 0.2946, 0.4612, 0.7176], ["La", 0.3418, 0.1862, 0.8805], ["La", 0.997, 0.7884, 0.9054], ["O", 0.3524, 0.7017, 0.9474], ["O", 0.6259, 0.9948, 0.7139], ["La", 0.0455, 0.6578, 0.664], ["Al", 0.8367, 0.7171, 0.7391], ["O", 0.5087, 0.9973, 0.8061], ["O", 0.1424, 0.713, 0.7116], ["La", 0.0579, 0.634, 0.5599], ["O", 0.9852, 0.0066, 0.8186], ["Al", 0.6772, 0.3543, 0.6245], ["O", 0.399, 0.3395, 0.7461], ["O", 0.2408, 0.0467, 0.959], ["La", 0.3298, 0.8535, 0.9074], ["La", 0.7365, 0.7425, 0.9266], ["O", 0.1203, 0.7636, 0.5132], ["La", 0.8681, 0.137, 0.7767], ["O", 0.6503, 0.1379, 0.9744], ["La", 0.7383, 0.2354, 0.9268], ["O", 0.4596, 0.9738, 0.8852], ["La", 0.6856, 0.4718, 0.4966], ["O", 0.2013, 0.2594, 0.9153], ["Al", 0.4707, 0.6595, 0.9293], ["O", 0.6671, 0.6542, 0.8752], ["La", 0.0697, 0.004, 0.9564], ["La", 0.7857, 0.9445, 0.5657], ["O", 0.6816, 0.687, 0.496], ["O", 0.0003, 0.2547, 0.7807], ["O", 0.7641, 0.5469, 0.9501], ["La", 0.6058, 0.2289, 0.5479], ["Al", 0.1517, 0.1268, 0.6434], ["O", 0.0308, 0.7589, 0.8461], ["O", 0.6192, 0.4145, 0.55], ["O", 0.7463, 0.0285, 0.8122], ["Al", 0.0226, 0.935, 0.6172], ["La", 0.3284, 0.6942, 0.8007], ["O", 0.3064, 0.8386, 0.7515], ["Al", 0.1107, 0.642, 0.8438], ["La", 0.902, 0.1889, 0.609], ["Al", 0.4665, 0.4041, 0.9317], ["O", 0.2841, 0.1204, 0.6502], ["La", 0.9349, 0.3819, 0.8283], ["O", 0.4227, 0.9046, 0.9714], ["La", 0.3215, 0.1843, 0.7085], ["La", 0.4308, 0.3892, 0.8215], ["O", 0.5747, 0.268, 0.6151], ["O", 0.127, 0.0187, 0.613], ["O", 0.7814, 0.4837, 0.8319], ["O", 0.2809, 0.8616, 0.6744], ["Al", 0.068, 0.0649, 0.8516], ["O", 0.7791, 0.2747, 0.8134], ["O", 0.8944, 0.6375, 0.7047], ["O", 0.4635, 0.7303, 0.8871], ["O", 0.5704, 0.7187, 0.9555], ["O", 0.5028, 0.6082, 0.8217], ["O", 0.8508, 0.8845, 0.4955], ["O", 0.3571, 0.8593, 0.8357], ["O", 0.0462, 0.8321, 0.5849], ["O", 0.2542, 0.406, 0.5864], ["O", 0.6164, 0.5308, 0.702], ["La", 0.6084, 0.1563, 0.8244], ["O", 0.2491, 0.8884, 0.5553], ["Al", 0.0415, 0.9987, 0.7038], ["O", 0.7128, 0.9262, 0.9388], ["O", 0.9309, 0.7307, 0.7744], ["O", 0.9203, 0.8927, 0.9725], ["Al", 0.5438, 0.0953, 0.7268], ["La", 0.013, 0.2489, 0.9139], ["O", 0.3579, 0.8363, 0.4911], ["Al", 0.7175, 0.6684, 0.5447], ["O", 0.4867, 0.9476, 0.6393], ["O", 0.3991, 0.3697, 0.9751], ["O", 0.5961, 0.1825, 0.7585], ["O", 0.0006, 0.6766, 0.9647], ["La", 0.8478, 0.658, 0.8312], ["La", 0.0196, 0.3237, 0.7208], ["O", 0.6882, 0.0879, 0.5748], ["O", 0.2539, 0.3353, 0.6699], ["O", 0.0837, 0.4995, 0.6861], ["La", 0.1812, 0.6684, 0.9585], ["Al", 0.8097, 0.2527, 0.6831], ["O", 0.1646, 0.6199, 0.6135], ["O", 0.2535, 0.212, 0.5086], ["O", 0.7773, 0.1341, 0.6626], ["O", 0.44, 0.4912, 0.5846], ["O", 0.5401, 0.7856, 0.7468], ["O", 0.1065, 0.6288, 0.8983], ["O", 0.0921, 0.1149, 0.6872], ["Al", 0.5705, 0.5092, 0.5788], ["O", 0.9025, 0.3758, 0.981], ["O", 0.5001, 0.5313, 0.9242]]}, "definitions": "The barrier for holes is the channel's valence edge less the insulator's, and that for electrons is the insulator's conduction edge less the channel's. By our own rule, the glass's valence edge passes over one filled level for every 20 anions, which in oxides usually puts it 0.2 to 0.7 eV under the highest, and with nitrogen can put it further. Its conduction edge passes over up to as many empty levels that are spread over fewer than ten atoms.", "notes_on_the_results": {"caveats": ["The channel has next to no gap in this calculation, and any that the real one has would lower the barrier for electrons."]}, "run_times": ["r²SCAN and HSE06 on the channel's crystal in our DFT code (8 atoms): 59 s on 16 vCPUs (AMD EPYC).", "melt, quench and vibrations of the glass with PET-MAD, 6 runs (100 atoms): 1,392 to 1,941 s each on 4 vCPUs (AMD EPYC).", "r²SCAN relaxation of the glass in our DFT code, 6 runs (100 atoms): 110 to 1,092 s each on 16 vCPUs (AMD EPYC, Intel Xeon).", "levels of the glass in our DFT code, once with HSE06 and twice with dielectric-dependent PBE0, 6 runs (100 atoms): 223 to 820 s each on 16 vCPUs (AMD EPYC, Intel Xeon).", "melt and quench of the insulator on the channel with PET-MAD, 10 runs (275 atoms): 590 to 1,672 s each on 16 vCPUs (AMD EPYC, Intel Xeon).", "r²SCAN relaxation of the stack in our DFT code, 10 runs (275 atoms): 426 to 1,100 s each on 16 vCPUs (AMD EPYC)."]}